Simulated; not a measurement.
{"formula": "PrRu2P2", "space_group": "I4/mmm", "property": "relaxed structure and formation energy", "method": {"name": "r²SCAN", "program": "our DFT code", "known_error": "On compounds of trivalent lanthanides with 4f in the core in our tests, it missed measured volumes by 1.5% and five formation enthalpies by 0.1 eV per atom on average. Its competing phases and elements may have used any of our builds. Put on one zero, their energies agreed within 0.13 meV per atom in nine of ten, but about one magnetic run in fifty ended in another state."}, "notes": ["A learned potential took the relaxation's first steps, and DFT finished it. No distortion of lower symmetry was looked for, except any that an order of spins or orbitals brings, so the crystal may be unstable against one.", "The hull is built from a list of measured and predicted phases of these elements, in the same method. Most of those were relaxed by a learned potential and then loosely by DFT, which in a few left the potential's cell as it was.", "The states at the Fermi level are averaged over about 0.1 eV.", "The formation energy is relative to double hcp Pr, hcp Ru and black P (measured enthalpies usually start from red P or else from white P, which lies higher).", "Our list of phases has no other structure of this formula, so none was compared.", "Pr is calculated as trivalent, with its 4f electrons held in the core, so their moment and levels are left out. Its PAW file is pslibrary's, regenerated with an added f projector that was set by agreement with VASP.", "Holding 4f in the core leaves false steps in formation energy from one lanthanide to the next. The energy above the hull mostly cancels these steps. A frozen 4f shell overstates the lanthanides' contraction."], "values": {"formation_energy_eV_per_atom": -1.112, "energy_above_hull_meV_per_atom": 0, "band_gap_eV": 0.0, "states_at_fermi_level_per_eV_per_atom": 0.39, "unenhanced_sommerfeld_coefficient_mJ_per_K2_per_mol_of_atoms": 0.91, "density_g_per_cm3": 7.79, "volume_Å3_per_atom": 17.27, "magnetic_order_without_4f_moments": "none", "dimensions_of_bonding": 3, "is_polar": false, "nearest_neighbours_Å": {"Ru–P": 2.32, "Pr–P": 3.22}, "neighbours": {"Pr": "8 P at 3.22 Å and 8 Ru at 3.34 Å [distorted PrP₈ cube; 2 more P at 3.82 Å]", "Ru": "4 P at 2.32 Å, 4 Ru at 2.85 Å and 4 Pr at 3.34 Å [RuP₄ tetrahedron, angles 104 to 120°]", "P": "4 Ru at 2.32 Å and 4 Pr at 3.22 Å"}, "lowest_mixture_of_other_formulas": [{"formula": "Pr2Ru12P7", "space_group": "P-6", "share_of_atoms": 0.6, "formation_energy_eV_per_atom": -0.789, "structure_is_by_analogy": true}, {"formula": "PrP", "space_group": "Fm-3m", "share_of_atoms": 0.286, "formation_energy_eV_per_atom": -1.764, "structure_is_from": "the Materials Project"}, {"formula": "RuP", "space_group": "Pnma", "share_of_atoms": 0.114, "formation_energy_eV_per_atom": -0.631, "structure_is_from": "the Materials Project"}], "energy_above_that_mixture_meV_per_atom": -62}, "structure": {"cell": {"a": 4.025, "c": 10.658}, "sites": [["Pr", "2a", 0, 0, 0], ["Ru", "4d", 0, 0.5, 0.25], ["P", "4e", 0, 0, 0.3582]], "relaxed_in": "r²SCAN", "before_relaxation": {"source": "a calculated one from the Materials Project", "space_group": "I4/mmm", "cell": {"a": 4.021, "c": 10.715}, "sites": [["Pr", "2a", 0, 0, 0], ["Ru", "4d", 0, 0.5, 0.25], ["P", "4e", 0, 0, 0.3576]]}}, "notes_on_the_results": {"notes": ["Through its 8 P, Pr shares faces with 4 Pr, edges with 4 Pr and 8 Ru, and corners with 16 Ru. Through its 4 P, Ru shares edges with 4 Pr and 4 Ru, and corners with 8 Pr and 4 Ru (Ru–P–Ru 120°).", "The relaxed crystal is itself among the listed phases, one from the Materials Project, and the Materials Project or the COD lists a sample in its space group.", "No lower state came from starting with parallel spins."]}, "run_times": {"relaxation_and_ground_state": ["The learned potential PET-OMat, first guess at the structure, which DFT may not use (5 atoms): 10 s on 4 vCPUs (AMD EPYC).", "Our DFT code, r²SCAN single point, 5 runs (5 atoms): from 6 s (400 k-points, light settings) to 10 s (972 k-points) on 4 vCPUs (AMD EPYC), summing to 38 s.", "Our DFT code, r²SCAN relaxation, 2 runs (5 atoms): 9 s (512 k-points, 6 steps) and 11 s (972 k-points, 4 steps) on 4 vCPUs (AMD EPYC).", "Our DFT code, r²SCAN single point with band energies (5 atoms, 512 k-points, bands at 210 k-points): 10 s on 4 vCPUs (AMD EPYC).", "Together these used 5.2 vCPU-minutes."]}}